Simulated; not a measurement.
{"formula": "PbZrO3", "space_group": "R-3", "property": "Seebeck coefficient against doping and temperature", "of": {"carriers": "electrons"}, "method": {"name": "Boltzmann equation at a constant relaxation time, on r²SCAN's bands with spin–orbit coupling and without rVV10", "program": "The DFT code and BoltzTraP2 26.3.1", "known_error": "In our only tests with gaps over 1 eV in r²SCAN, on three oxides and TiCoSb, whose gaps reach 2.2 eV, it fell short of all 14 measured coefficients, typically by a third."}, "notes": ["BoltzTraP2 interpolated the bands from 386 k-points that symmetry leaves distinct, and misses further points near the edges by about 1 meV.", "Each mass is that of one parabolic band with as many electrons and the same conductivity or Seebeck coefficient.", "The values without an axis are for grains of all orientations side by side.", "While one sign of carrier conducts, the coefficient depends on how the relaxation time changes with energy, and not on its length. The second set of values has scattering in proportion to the density of states, which in doped crystals missed measurements by more, nearly always falling short, and sometimes had the wrong sign.", "The highest power factor is sought among the dopings of 10¹⁷ to 10²¹ per cm³ that give the coefficient the carriers' own sign, and leave the Fermi level within 0.5 eV of the gap.", "Doping only moves the Fermi level in the static crystal's bands, which is crude at 10²¹ per cm³. Phonon drag and polarons are left out, and whether the crystal can be so doped or so heated isn't calculated.", "The remaining notes are on the crystal's structure and ground state.", "The gap in r²SCAN+rVV10 is typically 20 to 30% too narrow, by our tests.", "With spin–orbit coupling a gap in r²SCAN+rVV10 is usually too narrow, so it needn't be nearer the real one than the gap without."], "caution": "The crystal's structure or ground state is in some doubt; see the notes after the results.", "structure": {"cell": {"a": 5.561, "c": 18.403}, "sites": [["Pb", "6c", 0, 0, 0.1203], ["Zr", "6c", 0, 0, 0.3367], ["O", "18f", 0.0042, 0.3652, 0.939]], "relaxed_in": "r²SCAN+rVV10", "starting_structure": "a calculated one from the Alexandria database"}, "values": {"net_doping_per_cm3": [1e+18, 1e+19, 1e+20, 1e+21], "seebeck_coefficient_microvolt_per_K": {"300 K": [-692, -494, -297, -111], "600 K": [-755, -557, -358, -162], "900 K": [-783, -585, -386, -187]}, "seebeck_coefficient_with_scattering_by_density_of_states_microvolt_per_K": {"300 K": [-658, -460, -266, -93], "600 K": [-732, -533, -336, -142], "900 K": [-765, -567, -369, -171]}, "seebeck_coefficient_by_axis_microvolt_per_K": {"a": {"300 K": [-692, -494, -297, -108], "600 K": [-750, -552, -353, -155], "900 K": [-776, -578, -379, -179]}, "c": {"300 K": [-693, -495, -299, -124], "600 K": [-775, -576, -379, -186], "900 K": [-808, -609, -411, -212]}}, "conductivity_over_relaxation_time_1e18_per_ohm_m_s": {"300 K": [0.02, 0.2, 2.0, 19], "600 K": [0.018, 0.18, 1.8, 16], "900 K": [0.015, 0.15, 1.5, 14]}, "conductivity_over_relaxation_time_by_axis_1e18_per_ohm_m_s": {"a": {"300 K": [0.025, 0.25, 2.5, 23], "600 K": [0.021, 0.21, 2.1, 19], "900 K": [0.018, 0.18, 1.8, 16]}, "c": {"300 K": [0.011, 0.11, 1.1, 10], "600 K": [0.011, 0.11, 1.1, 10], "900 K": [0.01, 0.1, 1.0, 9.9]}}, "fermi_level_above_the_conduction_band_bottom_eV": {"300 K": [-0.15, -0.09, -0.02, 0.06], "600 K": [-0.35, -0.23, -0.1, 0.04], "900 K": [-0.56, -0.38, -0.2, 0.0]}, "conductivity_mass_in_electron_masses": {"300 K": [1.4, 1.4, 1.4, 1.5], "600 K": [1.6, 1.6, 1.6, 1.7], "900 K": [1.9, 1.9, 1.9, 2.0]}, "seebeck_mass_in_electron_masses": {"300 K": [4.7, 4.7, 4.6, 4.1], "600 K": [3.8, 3.8, 3.8, 3.4], "900 K": [3.1, 3.1, 3.1, 2.8]}, "highest_power_factor_over_relaxation_time_1e10_W_per_m_K2_s": {"300 K": 26, "600 K": 44, "900 K": 49}, "doping_at_that_power_factor_per_cm3": {"300 K": 5e+20, "600 K": 8e+20, "900 K": 1e+21}, "seebeck_coefficient_at_that_power_factor_microvolt_per_K": {"300 K": -167, "600 K": -181, "900 K": -190}, "gap_of_these_bands_eV": 3.05}, "ground_state": {"method": "r²SCAN+rVV10", "program": "dft", "energy_above_hull_meV_per_atom": 89, "magnetic_order": "none"}, "notes_on_the_results": {"notes": ["The bands have a gap of 3.05 eV, against a gap of 3.29 eV without spin–orbit coupling.", "Within 0.3 eV of their bottom, the conduction bands have minima at a point near k = (0.57, −0.29, 0.21) (6 valleys) and at the zone-boundary point k = (0.5, 0, 0.5) (3 valleys, 0.29 eV higher). Here k is in the reciprocal axes of the conventional cell. Valleys with a barrier of under 15 meV between them count as one.", "The remaining notes are on the crystal's structure and ground state.", "Another structure of this formula, a measured one (COD 2003071) in space group Pbam, lies 63 meV per atom below the crystal."]}, "run_times": {"this_property": ["r²SCAN single point, 2 runs (10 atoms): 7 s (4×4×4 k-mesh) and 10 s (245 k-points) on 4 vCPUs (AMD EPYC).", "r²SCAN single point with band energies, 3 runs (10 atoms, 4×4×4 k-mesh): from 10 s (bands at 62 k-points) to 15 s (bands at 69 k-points) on 4 vCPUs (AMD EPYC), summing to 36 s.", "r²SCAN+SOC single point with band energies, 3 runs (10 atoms, 4×4×4 k-mesh): from 6 s (bands at 43 k-points) to 40 s (bands at 225 k-points) on 16 vCPUs, summing to 57 s.", "BoltzTraP2, band interpolation and Boltzmann transport (10 atoms, 5 bands, 386 irreducible k-points): 5 s on 4 vCPUs (Intel Xeon).", "BoltzTraP2, band interpolation and search for valleys (10 atoms, 5 bands, 386 irreducible k-points): 3 s on 4 vCPUs (Intel Xeon).", "Together these used 19 vCPU-minutes."]}}